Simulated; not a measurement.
{"formula": "HfTi2InC", "space_group": "P4/mmm", "property": "orbital make-up of the electronic states", "method": {"name": "r²SCAN, with Löwdin's projections of the states", "program": "our DFT code", "known_error": "In our tests on 61 crystals, our DFT code and VASP agreed within 0.05 eV on a centre and 1 point on a share nine times in ten, but another choice of orbitals often changes a share by 10 to 60% of itself, and typically moves a centre by 0.1 eV, or by 0.3 for an early metal's d and 0.7 for a metal's p."}, "notes": ["Our DFT code projects the states on free atoms' orbitals, made orthogonal by Löwdin's method, and our own script averages over energy, so counts and shares are approximate.", "A shell's centre is the mean energy of the middle 80% of its filled states, over all its element's atoms, and its marks are the means around their 10% and 90% points. Its count includes its share of the bonds, so a formally empty shell has one too.", "Energies are from the Fermi level, and states are counted down to −17 eV. A shell may have gaps between its marks, so its centre is a mean and needn't be a level. Weight in a distant band can pull a mark far out, and the centre too.", "Densities of states are of both spins, and are converged to about 5%, except beside narrow peaks and in dips. Those at the Fermi level are averaged over about 0.1 eV, so beside a steep edge they take in its tail.", "The rest of the states lies in shells that aren't named, such as most elements' outer s, or in no orbital, as between the atoms. Most metals' empty p shells aren't projected on, so their neighbours' counts and shares take in part of that weight.", "These states are calculated without spin–orbit coupling, which would split Hf 5d and In 5p."], "caution": "The crystal's structure or ground state is in some doubt; see the notes after the results.", "structure": {"cell": {"a": 4.252, "c": 4.497}, "sites": [["Hf", "1a", 0, 0, 0], ["Ti", "2e", 0, 0.5, 0.5], ["In", "1c", 0.5, 0.5, 0], ["C", "1b", 0, 0, 0.5]], "relaxed_in": "r²SCAN", "starting_structure": "a calculated one from the Alexandria database"}, "values": {"filled_shells": {"Hf 5d": {"electrons_per_atom": 3.1, "centre_eV": -2.78, "lower_mark_eV": null, "upper_mark_eV": -0.5}, "Ti 3d": {"electrons_per_atom": 2.8, "centre_eV": -2.03, "lower_mark_eV": -5.7, "upper_mark_eV": -0.3}, "In 5s": {"electrons_per_atom": 1.1, "centre_eV": -6.68, "lower_mark_eV": -7.6, "upper_mark_eV": -4.3}, "In 5p": {"electrons_per_atom": 2.6, "centre_eV": -2.63, "lower_mark_eV": -5.2, "upper_mark_eV": -1.8}, "C 2p": {"electrons_per_atom": 3.4, "centre_eV": -3.8, "lower_mark_eV": -5.4, "upper_mark_eV": -2.5}}, "states_at_the_fermi_level_per_eV_per_atom": 0.52, "mean_states_per_eV_per_atom_in_ranges_from_the_fermi_level": {"−1.5 to 0 eV": 0.42, "−0.3 to 0 eV": 0.57, "0 to 0.3 eV": 0.57, "0 to 1.5 eV": 0.9}, "shares_at_the_fermi_level_percent": {"Ti 3d": 71, "Hf 5d": 21, "In 5p": 2, "C 2p": 2, "the rest": 4}, "states_at_the_fermi_level_per_eV_per_atom_of_its_element": {"Hf 5d": 0.55, "Ti 3d": 0.92, "In 5s": 0.003, "In 5p": 0.048, "C 2p": 0.044}}, "ground_state": {"method": "r²SCAN", "program": "our DFT code", "energy_above_hull_meV_per_atom": 42, "magnetic_order": "ferrimagnetic", "kind_of_order_is_decided_in_this_method": false}, "notes_on_the_results": {"notes": ["Part of Hf 5d lies far down, among the s bands, which pull its lower mark down to −7.4 eV, so that isn't given as a value.", "Within 1.5 eV of the Fermi level the density of states, per eV and atom and averaged over about 0.1 eV, is highest (1.15) at +0.65 eV. Within 1.5 eV of the Fermi level it is lowest (0.17) at −1.30 eV.", "The remaining notes are on the crystal's structure and ground state.", "The magnetic order is undecided, since the lowest states are too close to rank with confidence. DFT often gives a metal weak moments that the real one lacks, so this one's may not be real."]}, "run_times": {"this_property": ["Our DFT code, r²SCAN single point with density of states (10 atoms, 288 k-points, 1,936-point k-mesh for the density of states, spin-polarised): 62 s on 16 vCPUs (AMD EPYC)."]}}